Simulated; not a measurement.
{"formula": "Mg3TiNi2", "space_group": "Fd-3m", "property": "electron–phonon coupling and superconductivity", "method": {"name": "Harmonic phonons and their coupling to the electrons by linear response in r²SCAN, without spin–orbit coupling, and then the isotropic Eliashberg equations, with an assumed μ* of 0.13, the conventional value (arXiv:cond-mat/9604124), which we take at the phonons' root mean square energy", "program": "dft", "known_error": "In our tests on 39 superconductors it gave 0.3 to 5.5 times the measured transition temperature, and typically 1.3 times, on 20 its λ was typically 1.5 times the value inferred from experiment, and a few metals that hardly superconduct, or don't, got transitions of up to 12 K."}, "notes": ["The mesh of phonons stands for a supercell 12 Å wide. The electrons' smearing of 0.4 eV, with which the phonons were calculated, can hide a weak charge-density wave. For the sums over the Fermi surface, the phonons and their coupling were interpolated onto a much denser mesh.", "A transition temperature of zero means that none was found down to 0.1 K."], "structure": {"origin_choice": 2, "cell": {"a": 11.562}, "sites": [["Mg", "48f", 0.4325, 0.125, 0.125], ["Ti", "16c", 0, 0, 0], ["Ni", "32e", 0.2043, 0.2043, 0.2043]], "relaxed_in": "r²SCAN", "starting_structure": "a calculated one from the Materials Project"}, "values": {"electron_phonon_coupling_lambda": 0.19, "lambda_by_the_element_that_moves": {"Mg": 0.08, "Ti": 0.03, "Ni": 0.07}, "three_lowest_branches_share_of_lambda_percent": 7, "most_strongly_coupled_share_of_the_zone_that_gives_half_of_lambda_percent": 48, "superconducting_temperature_K": 0.0, "superconducting_temperature_at_other_mu_star_K": {"0.10": 0, "0.16": 0}, "superconducting_temperature_anisotropic_K": 0.0, "sommerfeld_coefficient_with_phonon_enhancement_mJ_per_K2_per_mol_of_formula_units": 7.5, "states_of_both_spins_at_fermi_level_per_eV_per_atom": 0.44, "plasma_energy_eV": 2.7, "root_mean_square_fermi_speed_1e6_m_per_s": 0.32, "coupling_weighted_logarithmic_mean_phonon_energy_meV": 23, "coupling_weighted_root_mean_square_phonon_energy_meV": 26, "lambda_times_mean_square_phonon_energy_meV2": 120, "phonon_energy_below_which_half_of_lambda_lies_meV": 24, "highest_phonon_energy_meV": 40}, "ground_state": {"method": "r²SCAN", "program": "dft", "energy_above_hull_meV_per_atom": 0, "magnetic_order": "none"}, "notes_on_the_results": {"notes": ["With an eighth of the points on the mesh for the Fermi surface, λ comes out 8% higher. The density of states on the mesh for the Fermi surface is 5% below the converged one, so λ is probably about as much too low. The figure that is given for the states at the Fermi level is the converged one, and not the mesh's. The phonons' own mesh wasn't refined. At q = (0.5, 0.5, 0.5) in the reciprocal axes of the cell that is given, where a distortion would double the primitive cell, the phonons are merely interpolated, so an instability there could be missed."]}, "run_times": {"this_property": ["r²SCAN single point, 2 runs (24 atoms): 11 s (3×3×3 k-mesh) and 25 s (6×6×6 k-mesh) on 4 vCPUs (AMD EPYC).", "r²SCAN relaxation (24 atoms, 5×5×5 k-mesh, 2 steps): 6 s on 16 vCPUs (AMD EPYC).", "r²SCAN DFPT electron–phonon coupling with its ground state, Boltzmann resistivity and Eliashberg equations (24 atoms, 108 k-points, 4-point q-mesh, 2,048-point fine k- and q-mesh): 3.3 h on 60 vCPUs (Intel Xeon).", "Together these used 198 vCPU-hours."]}}